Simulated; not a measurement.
{"formula": "Ca2Co2B2P4O16(OH)2·4H2O", "space_group": "P-1", "property": "electric field gradients and quadrupole couplings", "method": {"name": "r²SCAN+U (U = 2.3 eV on Co)", "program": "dft", "known_error": "In our tests on 74 crystals, none a known magnet or with a U, 83 quadrupole couplings lay typically 10% from the measured ones, but small ones can be far off, and in four salts with nearly degenerate d orbitals Fe's Mössbauer splittings were mostly 1.6 to 3 times too large."}, "notes": ["The gradients are for atoms at rest. Vzz is the tensor's principal value of largest size. A coupling is the size of eQVzz/h, for the isotope's tabulated quadrupole moment Q (Stone, IAEA, INDC(NDS)-0833, 2021). A site's number counts its element's sites in the structure's order.", "The gradients are those of the magnetic state, whose order, uneven filling of the orbitals or slight distortion can give a site a gradient or an asymmetry that the structure's symmetry forbids. Where it makes a site's atoms differ, the largest is given. An NQR line leaves out the hyperfine field of that order, which would split it.", "Our tests had no ²H. Where water or a CH₃, NH₃ or NH₄ group turns, a measured coupling is an average, and can be far smaller.", "The remaining notes are on the crystal's structure and ground state.", "In our tests on oxides, the gap in r²SCAN with a U missed measured ones by 0.5 eV on average, and was about as often too wide as too narrow.", "r²SCAN+U can choose the wrong magnetic order, or give one to a crystal that really has none."], "caution": "Some of these results are doubtful; see the notes after them.", "values": {"sites": {"Ca": {"Vzz_1e21_V_per_m2": -2.14, "asymmetry": 0.18, "isotope": "43Ca", "quadrupole_coupling_size_MHz": 2.12, "highest_NQR_line_MHz": 0.452}, "Co": {"Vzz_1e21_V_per_m2": -8.64, "asymmetry": 0.83, "isotope": "59Co", "quadrupole_coupling_size_MHz": 87.8, "highest_NQR_line_MHz": 17.4}, "H1": {"Vzz_1e21_V_per_m2": 3.31, "asymmetry": 0.12, "isotope": "2H", "quadrupole_coupling_size_MHz": 0.229, "highest_NQR_line_MHz": 0.179}, "H2": {"Vzz_1e21_V_per_m2": 3.89, "asymmetry": 0.12, "isotope": "2H", "quadrupole_coupling_size_MHz": 0.269, "highest_NQR_line_MHz": 0.21}, "H3": {"Vzz_1e21_V_per_m2": 4.02, "asymmetry": 0.11, "isotope": "2H", "quadrupole_coupling_size_MHz": 0.278, "highest_NQR_line_MHz": 0.216}, "H4": {"Vzz_1e21_V_per_m2": 3.33, "asymmetry": 0.09, "isotope": "2H", "quadrupole_coupling_size_MHz": 0.23, "highest_NQR_line_MHz": 0.178}, "H5": {"Vzz_1e21_V_per_m2": 3.57, "asymmetry": 0.12, "isotope": "2H", "quadrupole_coupling_size_MHz": 0.246, "highest_NQR_line_MHz": 0.192}, "B": {"Vzz_1e21_V_per_m2": -0.36, "asymmetry": 0.6, "Vzz_axis": "towards a neighbouring O", "isotope": "11B", "quadrupole_coupling_size_MHz": 0.353, "highest_NQR_line_MHz": 0.187}, "P1": {"Vzz_1e21_V_per_m2": 3.31, "asymmetry": 0.1}, "P2": {"Vzz_1e21_V_per_m2": -4.03, "asymmetry": 0.94}, "O1": {"Vzz_1e21_V_per_m2": 9.31, "asymmetry": 0.32, "isotope": "17O", "quadrupole_coupling_size_MHz": 5.76, "highest_NQR_line_MHz": 1.7}, "O2": {"Vzz_1e21_V_per_m2": -14.6, "asymmetry": 0.79, "isotope": "17O", "quadrupole_coupling_size_MHz": 9.01, "highest_NQR_line_MHz": 2.47}, "O3": {"Vzz_1e21_V_per_m2": 8.51, "asymmetry": 0.23, "isotope": "17O", "quadrupole_coupling_size_MHz": 5.27, "highest_NQR_line_MHz": 1.56}, "O4": {"Vzz_1e21_V_per_m2": 8.63, "asymmetry": 0.21, "isotope": "17O", "quadrupole_coupling_size_MHz": 5.34, "highest_NQR_line_MHz": 1.59}, "O5": {"Vzz_1e21_V_per_m2": -13.7, "asymmetry": 0.7, "isotope": "17O", "quadrupole_coupling_size_MHz": 8.48, "highest_NQR_line_MHz": 2.36}, "O6": {"Vzz_1e21_V_per_m2": 10.4, "asymmetry": 0.95, "isotope": "17O", "quadrupole_coupling_size_MHz": 6.42, "highest_NQR_line_MHz": 1.71}, "O7": {"Vzz_1e21_V_per_m2": 10.9, "asymmetry": 0.76, "isotope": "17O", "quadrupole_coupling_size_MHz": 6.77, "highest_NQR_line_MHz": 1.86}, "O8": {"Vzz_1e21_V_per_m2": 9.45, "asymmetry": 0.51, "isotope": "17O", "quadrupole_coupling_size_MHz": 5.85, "highest_NQR_line_MHz": 1.68}, "O9": {"Vzz_1e21_V_per_m2": 12.3, "asymmetry": 0.3, "isotope": "17O", "quadrupole_coupling_size_MHz": 7.59, "highest_NQR_line_MHz": 2.24}, "O10": {"Vzz_1e21_V_per_m2": 9.05, "asymmetry": 0.4, "isotope": "17O", "quadrupole_coupling_size_MHz": 5.6, "highest_NQR_line_MHz": 1.63}, "O11": {"Vzz_1e21_V_per_m2": 11.8, "asymmetry": 0.47, "isotope": "17O", "quadrupole_coupling_size_MHz": 7.33, "highest_NQR_line_MHz": 2.11}}}, "structure": {"cell": {"a": 6.571, "b": 7.849, "c": 8.831, "alpha": 69.39, "beta": 83.89, "gamma": 74.23}, "sites": [["Ca", "2i", 0.0821, 0.0514, 0.1582], ["Co", "2i", 0.3244, 0.1759, 0.4036], ["H", "2i", 0.0781, 0.2752, 0.62], ["H", "2i", 0.0881, 0.5707, 0.1196], ["H", "2i", 0.161, 0.3647, 0.8876], ["H", "2i", 0.2677, 0.5541, 0.3207], ["H", "2i", 0.2744, 0.36, 0.6187], ["B", "2i", 0.461, 0.5184, 0.7909], ["P", "2i", 0.2055, 0.7638, 0.5484], ["P", "2i", 0.4388, 0.7885, 0.9349], ["O", "2i", 0.0026, 0.1852, 0.3626], ["O", "2i", 0.032, 0.3272, 0.9299], ["O", "2i", 0.1665, 0.76, 0.382], ["O", "2i", 0.2415, 0.9329, 0.9533], ["O", "2i", 0.2297, 0.2624, 0.5965], ["O", "2i", 0.327, 0.463, 0.2646], ["O", "2i", 0.327, 0.5564, 0.6517], ["O", "2i", 0.3517, 0.8908, 0.5383], ["O", "2i", 0.3635, 0.6496, 0.877], ["O", "2i", 0.3928, 0.1336, 0.1795], ["O", "2i", 0.4573, 0.3259, 0.895]], "relaxed_in": "r²SCAN+U (U = 2.3 eV on Co)", "starting_structure": "a calculated one from the Materials Project"}, "ground_state": {"method": "r²SCAN+U", "program": "dft", "energy_above_hull_meV_per_atom": 0, "magnetic_order": "ferromagnetic", "kind_of_order_is_decided_in_this_method": false}, "notes_on_the_results": {"notes": ["By Löwdin's projections, B's p orbital along the axis of Vzz holds 0.59 electrons, and the two across it 0.58 each on average. These counts move charge from anions to cations, so they compare only between sites with like neighbours, and to about 0.03 electron. In our tests an imbalance of under 0.2 electron followed the gradient poorly.", "Where the asymmetry is near 1, Vzz's sign and axis say little.", "The remaining notes are on the crystal's structure and ground state.", "The magnetic order is undecided, since the lowest states are too close to rank with confidence.", "The electrons with a U may settle in several states, and this is the lowest that a search found in this cell."]}, "run_times": {"this_property": ["r²SCAN+U single point with electric field gradients (42 atoms, 120 k-points, spin-polarised): 2.1 min on 16 vCPUs (AMD EPYC).", "r²SCAN+U single point (42 atoms, 120 k-points, spin-polarised): 2.5 min on 16 vCPUs (AMD EPYC).", "Together these used 73 vCPU-minutes."]}}